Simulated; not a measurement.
{"formula": "Tl3InSe2", "space_group": "C2/m", "property": "band gap", "method": {"name": "HSE06, without phonons or spin–orbit coupling, but for the values that name the coupling", "program": "dft", "known_error": "In our tests HSE06 closed several narrow gaps, of up to 0.3 eV, and an optical one of 0.75 eV. A zero can also be false where the real crystal has a lower symmetry."}, "notes": ["The calculation keeps the crystal's symmetry, so it could miss a gap that needs orbitals or charges to order, or atoms to pair."], "values": {"band_gap_eV": 0.0, "band_gap_with_spin_orbit_eV": 0.0}, "structure": {"cell": {"a": 17.263, "b": 4.138, "c": 12.759, "beta": 125.71}, "sites": [["Tl", "4i", 0.0628, 0, 0.1839], ["Tl", "4i", 0.1929, 0, 0.5979], ["Tl", "4i", 0.3332, 0, 0.9468], ["In", "4i", 0.4384, 0, 0.3377], ["Se", "4i", 0.1287, 0, 0.8543], ["Se", "4i", 0.3809, 0, 0.6151]], "relaxed_in": "r²SCAN+rVV10", "starting_structure": "a calculated one from the Alexandria database"}, "ground_state": {"method": "r²SCAN+rVV10", "program": "dft", "energy_above_hull_meV_per_atom": 54, "band_gap_eV": 0.0, "band_gap_with_spin_orbit_eV": 0.0, "magnetic_order": "none"}, "notes_on_the_results": {"notes": ["When HSE06 is made self-consistent with spin–orbit coupling, there is still no gap."]}, "run_times": {"this_property": ["HSE06 single point with band energies (12 atoms, 48 k-points, bands at 2 k-points): 47 min on 16 vCPUs (AMD EPYC).", "r²SCAN+SOC single point with band energies (12 atoms, 80 k-points, with a search for the band edges over many further k-points): 33 s on 16 vCPUs (Intel Xeon).", "HSE06+SOC single point with band energies (12 atoms, 48 k-points, bands at 1 k-point): 12 min on 16 vCPUs (Intel Xeon).", "r²SCAN single point (12 atoms, 36 k-points): 20 s on 4 vCPUs (Intel Xeon).", "r²SCAN single point (12 atoms, 240 k-points): 9 s on 16 vCPUs (AMD EPYC).", "r²SCAN single point with band energies (12 atoms, 120 k-points, bands at 180 k-points): 45 s on 16 vCPUs (Intel Xeon).", "Together these used 16 vCPU-hours."]}}